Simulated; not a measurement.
{"formula": "Y4InAlO", "space_group": "Cmcm", "property": "relaxed structure and formation energy", "method": {"name": "r²SCAN", "program": "dft", "known_error": "On alloys and other crystals with few anions or none in our tests, it missed measured formation enthalpies by 0.05 eV per atom and volumes by 1.5% on average. Its competing phases and elements may have used any of our builds. Put on one zero, their energies agreed within 0.13 meV per atom in nine of ten, but about one magnetic run in fifty ended in another state."}, "notes": ["A learned potential took the relaxation's first steps, and DFT finished it. No distortion of lower symmetry was looked for, except any that an order of spins or orbitals brings, so the crystal may be unstable against one.", "The hull is built from a list of measured and predicted phases of these elements, in the same method. Most of those were relaxed by a learned potential and then loosely by DFT, which in a few left the potential's cell as it was.", "In our tests the cohesive energies of 22 transition metals missed by 0.4 eV per atom on average, and a compound carries its elements' errors in proportion.", "The states at the Fermi level are averaged over about 0.1 eV.", "A label such as Y1 counts that element's sites, in the structure's order.", "Our list of phases has no other structure of this formula, so none was compared."], "structure": {"cell": {"a": 6.514, "b": 16.293, "c": 6.514}, "sites": [["Y", "4c", 0, 0.0771, 0.25], ["Y", "4c", 0, 0.4167, 0.25], ["Y", "8d", 0.25, 0.25, 0], ["In", "4c", 0, 0.6108, 0.25], ["Al", "4c", 0, 0.8848, 0.25], ["O", "4c", 0, 0.2552, 0.25]], "relaxed_in": "r²SCAN", "before_relaxation": {"source": "a calculated one from the Alexandria database", "space_group": "Cmcm", "cell": {"a": 6.539, "b": 16.288, "c": 6.543}, "sites": [["Y", "4c", 0, 0.0753, 0.25], ["Y", "4c", 0, 0.4173, 0.25], ["Y", "8d", 0.25, 0.25, 0], ["In", "4c", 0, 0.6106, 0.25], ["Al", "4c", 0, 0.8844, 0.25], ["O", "4c", 0, 0.2561, 0.25]]}}, "values": {"formation_energy_eV_per_atom": -1.21, "energy_above_hull_meV_per_atom": 75, "cohesive_energy_eV_per_atom": 4.83, "band_gap_eV": 0.0, "states_at_fermi_level_per_eV_per_atom": 0.24, "unenhanced_sommerfeld_coefficient_mJ_per_K2_per_mol_of_atoms": 0.56, "density_g_per_cm3": 4.93, "volume_Å3_per_atom": 24.69, "magnetic_order": "none", "dimensions_of_bonding": 3, "is_polar": false, "nearest_neighbours_Å": {"Y–O": 2.3, "Y–Al": 3.13, "Y–In": 3.16}, "neighbours": {"Y1": "1 O at 2.90 Å, 3 Al (1 at 3.13 and 2 at 3.32 Å), 2 In at 3.30 Å and 4 Y at 3.64 Å", "Y2": "1 O at 2.63 Å, 3 In (1 at 3.16 and 2 at 3.29 Å), 2 Al at 3.30 Å and 4 Y at 3.56 Å", "Y3": "2 O at 2.30 Å (180° apart), 2 Al at 3.18 Å, 2 In at 3.23 Å and 8 Y (4 at 3.26, 2 at 3.56 and 2 at 3.64 Å)", "In": "9 Y at 3.16 to 3.30 Å", "Al": "9 Y at 3.13 to 3.32 Å", "O": "6 Y (4 at 2.30, 1 at 2.63 and 1 at 2.90 Å) [OY₆ octahedron, uneven bonds]"}, "lowest_mixture_of_other_formulas": [{"formula": "Y5InAl2", "space_group": "I4/mcm", "share_of_atoms": 0.571, "formation_energy_eV_per_atom": -0.451, "structure_is_from": "Alexandria"}, {"formula": "Y2O3", "space_group": "Ia-3", "share_of_atoms": 0.238, "formation_energy_eV_per_atom": -3.871, "structure_is_from": "the Materials Project"}, {"formula": "Y3In2", "space_group": "I4/mcm", "share_of_atoms": 0.119, "formation_energy_eV_per_atom": -0.592, "structure_is_by_analogy": true}, {"formula": "Y2In", "space_group": "P6_3/mmc", "share_of_atoms": 0.071, "formation_energy_eV_per_atom": -0.495, "structure_is_from": "the Materials Project"}], "energy_above_that_mixture_meV_per_atom": 75}, "notes_on_the_results": {"notes": ["The formation energy is relative to hcp Y (ferromagnetic in r²SCAN, unlike the real metal; the moments lower that metal by about 40 meV per Y atom), tetragonal In, fcc Al and O₂ molecules.", "No lower state came from starting with parallel spins.", "It has no gap, as the valence and conduction bands overlap, by at least 0.33 eV."]}, "run_times": {"relaxation_and_ground_state": ["The learned potential PET-MAD, first guess at the structure, which DFT may not use (14 atoms): 18 s on 4 vCPUs (AMD EPYC).", "r²SCAN single point, 2 runs (14 atoms): 10 s (120 k-points, light settings) and 22 s (36 k-points, spin-polarised) on 4 vCPUs (AMD EPYC).", "r²SCAN single point, 3 runs (14 atoms): from 8 s (270 k-points) to 10 s (120 k-points, spin-polarised, light settings) on 16 vCPUs (AMD EPYC), summing to 28 s.", "r²SCAN relaxation (14 atoms, 120 k-points, 6 steps): 20 s on 16 vCPUs (Intel Xeon).", "r²SCAN single point with band energies, 4 runs (14 atoms, 144 k-points): from 7 s (bands at 24 k-points) to 29 s (bands at 378 k-points) on 16 vCPUs, summing to 66 s.", "Together these used 34 vCPU-minutes."]}}